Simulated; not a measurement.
{"formula": "LiF", "space_group": "Fm-3m", "property": "relaxed structure and ground state", "method": {"name": "PBEsol", "program": "VASP 6.6.1", "in_general": "The crystal is relaxed with density functional theory in VASP, a plane-wave PAW code, using PBEsol, a GGA functional, with spin. DFT starts from a learned potential's guess (PET-MAD or PET-OMat) where that lies near the starting structure, and from the starting structure too where the guess goes far. A few collinear magnetic orders are tried wherever a moment survives, and the relaxation keeps the starting symmetry unless such an order lowers it. All this is at 0 K, for perfectly ordered crystals, without zero-point energy, spin–orbit coupling, a Hubbard U or long-range dispersion forces. VASP gives the energies, forces and stresses, and our own optimiser moves the atoms and the cell, with the stress corrected for the finite cutoff."}, "values": {"volume_Å3_per_atom": 8.05, "density_g_per_cm3": 2.68, "formation_energy_eV_per_atom": -2.959, "band_gap_eV": 9.02, "least_direct_gap_eV": 9.02, "magnetic_order": "none"}, "structure": {"cell": {"a": 4.008}, "sites": [["Li", "4a", 0, 0, 0], ["F", "4b", 0.5, 0.5, 0.5]], "relaxed_in": "PBEsol", "starting_structure": "a measured one from the Crystallography Open Database", "before_relaxation": {"space_group": "Fm-3m", "cell": {"a": 4.028}, "sites": [["Li", "4a", 0, 0, 0], ["F", "4b", 0.5, 0.5, 0.5]]}}, "measured": ["Measured at an unlisted temperature: a = 4.028 Å (Ott, Zeitschrift für Kristallographie, 1926; COD 1010990). Cells that old were often given in kX units, and so may be 0.2% too short. The relaxed volume is 1.5% smaller."], "notes_on_the_results": {"notes": ["Relaxed LiF: space group Fm-3m, 2 atoms in the primitive cell, 8.05 Å³ per atom, 2.68 g/cm³", "Neighbours: Li has 6 F at 2.00 Å [LiF₆ octahedron]. F has 6 Li at 2.00 Å. The shortest Li–Li distance is 2.83 Å.", "Formation energy: −2.959 eV per atom, from bcc Li (space group Im-3m) and F₂ molecules.", "Magnetism: no moments survive from a start with parallel spins.", "Band gap (PBEsol): 9.02 eV, direct, at Γ."]}, "run_times": {"this_calculation": ["VASP, PBEsol single point, 2 runs (2 atoms): 6 s (11×11×11 k-mesh) and 7 s (7×7×7 k-mesh, spin-polarised, light settings) on 16 vCPUs (Intel Xeon).", "The learned potential PET-OMat, finite-difference Hessian to precondition DFT's relaxation (2 atoms): 8 s on 4 vCPUs (Intel Xeon).", "VASP, PBEsol relaxation (2 atoms, 7×7×7 k-mesh, 3 steps): 7 s on 16 vCPUs (AMD EPYC).", "VASP, PBEsol single point with band energies (2 atoms, 8×8×8 k-mesh, bands at 141 k-points): 7 s on 16 vCPUs (AMD EPYC).", "Together these used 7.7 vCPU-minutes."]}}